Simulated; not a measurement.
{"formula": "Y2RuB6", "space_group": "Pbam", "property": "electric field gradients and quadrupole couplings", "method": {"name": "r²SCAN", "program": "dft", "known_error": "In our tests on 74 crystals, 83 quadrupole couplings of various elements lay typically 10% from the measured ones, and within 25% four times in five, though small ones can be far off."}, "notes": ["The gradients are for atoms at rest. Vzz is the tensor's principal value of largest size. A coupling is the size of eQVzz/h, for the isotope's tabulated quadrupole moment Q (Stone, IAEA, INDC(NDS)-0833, 2021). A site's number counts its element's sites in the structure's order."], "caution": "Some of these results are doubtful; see the notes after them.", "structure": {"cell": {"a": 9.147, "b": 11.514, "c": 3.66}, "sites": [["Y", "4g", 0.056, 0.1271, 0], ["Y", "4g", 0.177, 0.414, 0], ["Ru", "4g", 0.1379, 0.6788, 0], ["B", "4h", 0.0157, 0.2871, 0.5], ["B", "4h", 0.0539, 0.5676, 0.5], ["B", "4h", 0.112, 0.969, 0.5], ["B", "4h", 0.1324, 0.8142, 0.5], ["B", "4h", 0.2096, 0.2331, 0.5], ["B", "4h", 0.2471, 0.5802, 0.5]], "relaxed_in": "r²SCAN", "starting_structure": "a calculated one from the Materials Project"}, "values": {"sites": {"Y1": {"Vzz_1e21_V_per_m2": -1.9, "asymmetry": 0.06}, "Y2": {"Vzz_1e21_V_per_m2": -3.28, "asymmetry": 0.26}, "Ru": {"Vzz_1e21_V_per_m2": -3.09, "asymmetry": 0.27, "isotope": "101Ru", "quadrupole_coupling_size_MHz": 34.3, "highest_NQR_line_MHz": 10.2}, "B1": {"Vzz_1e21_V_per_m2": 0.5, "asymmetry": 0.44, "Vzz_axis": "along c", "isotope": "11B", "quadrupole_coupling_size_MHz": 0.492, "highest_NQR_line_MHz": 0.254}, "B2": {"Vzz_1e21_V_per_m2": 0.79, "asymmetry": 0.3, "Vzz_axis": "along c", "isotope": "11B", "quadrupole_coupling_size_MHz": 0.776, "highest_NQR_line_MHz": 0.393}, "B3": {"Vzz_1e21_V_per_m2": 0.97, "asymmetry": 0.01, "Vzz_axis": "at 66° to its shortest bond (to B)", "isotope": "11B", "quadrupole_coupling_size_MHz": 0.947, "highest_NQR_line_MHz": 0.474}, "B4": {"Vzz_1e21_V_per_m2": 1.05, "asymmetry": 0.46, "Vzz_axis": "along c", "isotope": "11B", "quadrupole_coupling_size_MHz": 1.03, "highest_NQR_line_MHz": 0.533}, "B5": {"Vzz_1e21_V_per_m2": 0.75, "asymmetry": 0.94, "Vzz_axis": "along c", "isotope": "11B", "quadrupole_coupling_size_MHz": 0.74, "highest_NQR_line_MHz": 0.421}, "B6": {"Vzz_1e21_V_per_m2": 0.72, "asymmetry": 0.27, "Vzz_axis": "along c", "isotope": "11B", "quadrupole_coupling_size_MHz": 0.709, "highest_NQR_line_MHz": 0.359}}}, "ground_state": {"method": "r²SCAN", "program": "dft", "energy_above_hull_meV_per_atom": 0, "magnetic_order": "none"}, "notes_on_the_results": {"notes": ["By Löwdin's projections, B2's p orbital along the axis of Vzz holds 0.84 electrons, and the two across it 0.86 each on average; B3's p orbital along the axis of Vzz holds 0.77 electrons, and the two across it 0.92 each on average; B4's p orbital along the axis of Vzz holds 0.82 electrons, and the two across it 0.87 each on average. These counts move charge from anions to cations, so they compare only between sites with like neighbours, and to about 0.03 electron. In our tests an imbalance of under 0.2 electron followed the gradient poorly.", "At Y1, Y2 and Ru, a coarser mesh of k-points may change the gradient by up to a quarter, or by 0.04 × 10²¹ V/m² where it is small.", "Where the asymmetry is near 1, Vzz's sign and axis say little."]}, "run_times": {"this_property": ["r²SCAN single point with electric field gradients, 2 runs (36 atoms): 15 s (144 k-points) and 18 s (240 k-points) on 16 vCPUs (AMD EPYC).", "r²SCAN single point (36 atoms, 240 k-points): 26 s on 16 vCPUs (AMD EPYC).", "Together these used 16 vCPU-minutes."]}}